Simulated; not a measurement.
{"subject": "Segregation of Cl in place of Si to the coincidence interface of Si-terminated NiSi2(111) with N-terminated TiN(111)", "series": ["Guests in place of Si at the coincidence interface of Si-terminated NiSi2(111) with N-terminated TiN(111), in which the guest changes", "Cl in place of Si at the interfaces of NiSi2 (fluorite), in which the other material or the faces that meet changes"], "method": "Plane-wave PAW r²SCAN, at a cutoff of 510 eV, with no spin–orbit coupling, zero-point energy or entropy. The periodic cell has 192 sites and one guest for every 0.88 nm² of the interface, 10.1 Å from its images. Its size is fixed, and its second interface, whose atoms are held, is 16.2 Å away across the NiSi2. The learned potential PET-MAD proposed forms at the interface from 88 starts. r²SCAN relaxed 8 of those forms, mostly the likeliest to be lowest. The perfect crystal, in a cell of 96 sites, was searched likewise. Throughout, the perfect crystal included, the guest replaces one Si atom. It may prefer another sort of site, which isn't compared here. A guest beside a vacancy wasn't tried, and a large one may lie lower there. Nor was it tried on the sites of the TiN or inside that, where it may lie lower. Relaxations ran to 0.015 eV/Å, looser than the program's default, on 4 k-points with a Gaussian smearing of 0.25 eV. Each energy is a single point on 27 k-points, at a smearing of 0.15 eV, with a search for lower electronic states, extrapolated to no smearing. In those the program solves a few k-points and interpolates to the rest, which isn't its default, and the search's trials take a coarser mesh. The other cells' meshes are about as dense. The other methods are such single points on r²SCAN's lowest structures, scaled to their own volume of NiSi2: PBEsol (480 eV, lengths × 1.0007) and RPBE (480 eV, lengths × 1.0174). Neighbours are an element's atoms up to 1.25 times as far as its nearest. A segregation energy is a form's energy less that of the guest's lowest form in the perfect crystal, so a negative one means that the interface binds it. Whether the guest would dissolve or precipitate isn't tested.", "known_errors": "In our tests on 6 cases at interfaces, twice the area moved the lowest segregation energy by 0.04 eV on average (8% of the mean size, and at most 0.11 eV), and the change in the work of separation by 0.07 eV on average (8% of the mean size, and at most 0.18 eV). Harder searches on other potentials found a form over 0.05 eV lower, in the bulk or at the interface, in none of 20 random cases, and on the faces in 4 of 20. None of those tests had a compound wire or SiO2. ", "lab_check": "Too few measurements could be compared to pass or fail our segregation energies at interfaces. Against the only one, a loosely measured enthalpy at Al's interface with Al₂O₃, r²SCAN bound the guest too weakly, by 57% of the measured size.", "clean_interface": {"method": "r²SCAN", "surface_cells_of_wire_and_partner": [7, 12], "angle_between_their_shortest_lattice_vectors_deg": 10.9, "wire_strain_percent": 0, "partner_principal_strains_percent": [-2.8, -2.8], "wire_thickness_A": 16.2, "partner_thickness_A": 8.8, "wire_atoms_in_a_full_layer": 21, "wire_atoms_added_at_the_interface": 3, "wires_outer_layers": [{"atoms": 24, "spacing_from_the_partners_first_layer_A": 2.59}], "pairs_across_the_interface": {"Ni-N": {"shortest_A": 3.07}, "Ni-Ti": {"shortest_A": 3.98}, "Si-N": {"shortest_A": 1.75, "within_2.18_A": {"pairs_per_nm2": 18.2, "mean_A": 1.8}}, "Si-Ti": {"shortest_A": 2.71, "within_3.25_A": {"pairs_per_nm2": 17.1, "mean_A": 2.85}}}, "a_layer_of_the_wire": "It has 3 planes, over which its values are means. The outermost plane is 1.34 Å from the partner's first layer.", "work_of_separation_J_m2": 2.69, "parted_face": "The faces keep the interface's own arrangement or number of atoms, so they aren't both perfect.", "work_of_adhesion_against_a_perfect_face_J_m2": 2.26, "work_of_parting_one_layer_within_the_wire_J_m2": 2.46, "doubts": ["Some of these results are doubtful; see the notes after them."], "found_by": "learned potentials' searches over translations and the number of the wire's formula units, with the lowest forms relaxed in r²SCAN. The orientation and termination were chosen, and the interface was kept sharp.", "antisites": "The clean interface already has Si on a site of the crystal's Ni (1.7 Å from the plane) and Ni on a site of the crystal's Si (4.1 Å from the plane). Sites here are named by their atoms in the clean cell. So a guest or vacancy in such an atom's place is really on the other sublattice, and its binding includes that antisite's removal, while the other element in its place restores the crystal's order.", "notes_on_the_results": {"doubts": ["At this strain the bare N-terminated face is metastable. "]}}, "in_the_perfect_crystal": [{"form": "in place of Si", "r²SCAN": {"site_without_the_guest": {"neighbours": "4 Ni at a mean 2.33 Å and 6 Si at a mean 2.69 Å", "Voronoi_volume_A3": 14.0}, "guest_off_that_site_A": 0.71, "guest_to_neighbours_A": {"Ni": [2.32, 2.32, 2.32], "Si": [2.54, 2.54, 2.54, 3.15, 3.15, 3.16]}, "guest_Voronoi_volume_A3": 15.5, "largest_move_of_the_host_A": 0.18, "guest_Bader_charge_e": -0.62}}], "at_the_interface": [{"form": "in place of Si, 1.9 Å from the plane (the roomiest site)", "such_places_per_nm2": 1.14, "r²SCAN": {"site_without_the_guest": {"neighbours": "4 Ni at a mean 2.36 Å and 5 Si at a mean 2.73 Å", "Voronoi_volume_A3": 15.3}, "guest_off_that_site_A": 1.31, "guest_to_neighbours_A": {"Ni": [2.22, 2.25], "Si": [2.24], "N": [2.82, 3.15, 3.51]}, "guest_Voronoi_volume_A3": 18.1, "largest_move_of_the_host_A": 0.73, "guest_Bader_charge_e": -0.7, "segregation_energy_eV": -1.65}}, {"form": "in place of Si, 3.2 Å from the plane", "such_places_per_nm2": 1.14, "r²SCAN": {"site_without_the_guest": {"neighbours": "4 Ni at a mean 2.37 Å and 5 Si at a mean 2.61 Å", "Voronoi_volume_A3": 13.9}, "guest_off_that_site_A": 0.71, "guest_to_neighbours_A": {"Ni": [2.22, 2.29, 2.52], "Si": [2.57, 2.86, 3.03, 3.12, 3.17, 3.17, 3.19]}, "guest_Voronoi_volume_A3": 16.7, "largest_move_of_the_host_A": 0.67, "guest_Bader_charge_e": -0.61, "segregation_energy_eV": -1.61}}, {"form": "in place of Si, 1.8 Å from the plane", "such_places_per_nm2": 1.14, "r²SCAN": {"site_without_the_guest": {"neighbours": "5 Ni at a mean 2.38 Å and 5 Si at a mean 2.76 Å", "Voronoi_volume_A3": 14.0}, "guest_off_that_site_A": 1.3, "guest_to_neighbours_A": {"Si": [2.15], "Ni": [2.29, 2.8]}, "guest_Voronoi_volume_A3": 18.0, "largest_move_of_the_host_A": 1.44, "guest_Bader_charge_e": -0.76, "segregation_energy_eV": -1.51}}, {"form": "in place of Si, 1.3 Å from the plane", "such_places_per_nm2": 1.14, "r²SCAN": {"site_without_the_guest": {"neighbours": "3 N at a mean 1.83 Å and 1 Ni at a mean 2.27 Å", "Voronoi_volume_A3": 11.9}, "guest_off_that_site_A": 1.19, "guest_to_neighbours_A": {"Ni": [2.21, 2.23], "Si": [2.49, 3.08, 3.1], "N": [2.52, 2.84, 3.0]}, "guest_Voronoi_volume_A3": 16.0, "largest_move_of_the_host_A": 0.33, "guest_Bader_charge_e": -0.53, "segregation_energy_eV": -1.46}}, {"form": "in place of Si, 1.5 Å from the plane", "such_places_per_nm2": 1.14, "r²SCAN": {"site_without_the_guest": {"neighbours": "3 Ni at a mean 2.24 Å and 5 Si at a mean 2.55 Å", "Voronoi_volume_A3": 13.6}, "guest_off_that_site_A": 0.84, "guest_to_neighbours_A": {"Ni": [2.15, 2.25], "Si": [2.47, 2.52, 2.56, 3.01], "N": [2.73, 2.77, 3.08, 3.32]}, "guest_Voronoi_volume_A3": 14.7, "largest_move_of_the_host_A": 0.2, "guest_Bader_charge_e": -0.63, "segregation_energy_eV": -1.39}}, {"form": "in place of Si, 1.1 Å from the plane", "such_places_per_nm2": 1.14, "r²SCAN": {"site_without_the_guest": {"neighbours": "1 N at a mean 1.78 Å, 2 Ni at a mean 2.46 Å and 4 Si at a mean 2.73 Å", "Voronoi_volume_A3": 14.1}, "guest_off_that_site_A": 0.59, "guest_to_neighbours_A": {"Ni": [2.31, 2.32], "Si": [2.56, 2.78, 2.83, 2.93, 3.02], "N": [2.6, 2.92]}, "guest_Voronoi_volume_A3": 16.5, "largest_move_of_the_host_A": 0.51, "guest_Bader_charge_e": -0.53, "segregation_energy_eV": -1.15}}], "lowest_form": {"segregation_energy_eV": {"r²SCAN": -1.65, "PBEsol": -1.4, "RPBE": -1.59}, "agreement": "The methods agree on the sign. In r²SCAN, PBEsol and RPBE the interface binds the guest. They span 0.25 eV, or 15% of the largest."}, "cohesion": {"method": "The cell is parted between its two materials by 13 Å of vacuum, with a dipole correction, and relaxed. The change in the work of separation is the guest's energy on the faces less that in its lowest form at the interface (Rice and Wang's measure), so a positive one strengthens it and a negative one embrittles it. This is ideal brittle parting, with no plasticity, and it matters only as far as the guest gathers there. r²SCAN relaxed 5 of the potential's forms on the faces. The two materials stay joined at the cell's second interface.", "lab_check": "This sort missed its lab check, of the sign of a guest's effect on adhesion. With the guest in the lowest form that counted on either face, r²SCAN (in some cases r²SCAN+rVV10) had the right sign in 12 of 13 cases where it lowers a measured adhesion, and in 6 of 11 where it raises one (3 of 11 before we found values on oxides' faces unsound, and stopped counting them). With the guest kept on the wire's face those were 9 of 13 and 9 of 11. Most of the measurements are loose, and a bare face can be far more reactive than a real one.", "doubts": ["Some of these results are doubtful; see the notes after them."], "with_the_guest_on_the_face_of_the_wire": {"form": "0.6 Å beyond the outermost plane of the face of NiSi2, with one Si site left empty 2.5 Å away", "r²SCAN": {"site_without_the_guest": {"neighbours": "2 Ni at a mean 2.40 Å and 3 Si at a mean 2.57 Å"}, "guest_off_that_site_A": 2.51, "guest_to_neighbours_A": {"Si": [2.08]}, "largest_move_of_the_host_A": 1.81, "guest_Bader_charge_e": -0.77, "change_in_work_function_eV": 0.03, "segregation_energy_eV": -5.07}, "change_in_work_of_separation_eV_per_guest": {"r²SCAN": -3.43, "PBEsol": -3.23, "RPBE": -3.24}, "at_this_coverage": {"r²SCAN": {"J_m2": -0.63, "percent_of_the_clean_work": -23.2}}, "agreement": "The methods agree on the sign. In r²SCAN, PBEsol and RPBE it lowers the work of this parting, which may not be the easiest. They span 0.20 eV, or 6% of the largest."}, "with_the_guest_on_the_face_of_the_other_material": "No form there counted, so there's no value, though that parting may be the easier one.", "notes_on_the_results": {"doubts": ["A form on the faces that relaxed about 0.1 eV lower isn't counted, since in it the guest and another defect lie apart.", "The clean NiSi2 parts more easily within itself, so this isn't where the joint would break, and its own atoms may also gain by staying on the other face.", "So its faces are metastable, and the value of a guest that disturbs them is unsure by up to about 1.0 eV."]}}, "structure": {"about": "The lowest form at the interface, relaxed in r²SCAN, in Å, from the guest outwards. The interface is normal to z.", "cell": [[9.52, 3.298, 0.0], [-7.616, 6.596, 0.0], [-0.016, -0.353, 24.929]], "atoms": "Cl 0.00 0.00 0.00; Ni -1.67 -1.39 -0.44; Si -2.00 0.51 0.86; Ni 0.89 2.00 -0.49; N 1.24 0.11 2.53; Si 1.51 1.74 1.76; Si 2.81 0.93 -0.17; N -1.77 0.57 2.54; Si 2.47 -1.02 1.70; Si -1.18 -1.24 -2.73; Ni 3.08 -1.29 -0.39; Si -3.20 -0.09 -1.36; N -0.72 -2.27 2.59; Si 0.80 2.04 -2.75; Si -1.16 3.13 -1.22; Ni 0.76 -0.16 -3.55; Ni -3.01 1.98 -0.44; Si 0.43 -3.27 1.63; N 0.27 2.82 2.53; Si -1.17 -3.41 -1.30; Ti -0.25 1.13 3.79; Si 2.69 -1.20 -2.67; N 1.90 -2.59 2.48; Si -3.48 -2.00 0.79; Ti 0.72 -1.57 3.87; Ti -2.06 -1.13 3.63; Ni 0.80 -4.26 -0.38; Si 2.55 3.43 -1.12; Ni 0.46 4.43 -0.39; Si 2.74 -3.39 -1.10; Si -1.12 0.93 -4.27; N 2.88 2.22 2.69; Si -3.04 2.05 -2.73; N 3.82 -0.58 2.71; Ni -3.07 -0.13 -3.65; N -3.68 -1.71 2.52; Si 0.43 4.43 1.73; Ti 2.71 0.60 3.95; Ni -1.15 3.08 -3.55; Si 4.72 0.01 -1.39; Si 0.82 -2.32 -4.27; N -0.54 -0.49 5.00; N -2.80 3.37 2.55; Ni -1.07 -3.39 -3.61; Ti -3.10 1.64 3.66; Si 2.64 1.01 -4.22; Si -4.96 1.07 0.62; Ni -5.05 -1.03 -0.57; N -4.73 1.10 2.42; Si 4.63 -2.79 0.84; Ti 1.76 3.37 3.94; Ni 2.64 3.28 -3.52; N 1.37 1.69 5.07; Ti -1.25 3.81 3.78; Ti -1.19 -3.79 3.87; Ni 2.74 -3.41 -3.53; N -1.50 2.20 5.00; N 2.32 -1.08 5.07; Ti 3.59 -2.24 3.83; Si -3.00 -2.37 -4.26; Ni 4.56 -0.05 -3.61; Si -4.98 -1.15 -2.83; Si 0.77 -0.15 -5.82; N -3.37 0.00 4.92; N 0.45 -3.27 5.02; Si 0.67 4.31 -4.18; Ti -4.96 -0.55 3.59; N -2.45 -2.71 4.97; Si 6.18 -1.09 0.14; Ti 1.06 0.05 6.29; Ti -1.77 0.58 6.24; Ti 5.49 -0.06 3.65; Si -3.02 -0.15 -5.88; Ti -0.84 -2.14 6.22; Si -4.96 1.02 -4.30; Si 4.66 -2.26 -4.18; N 4.29 1.12 5.00; Si -1.13 3.16 -5.81; N 0.41 4.41 5.05; Ni -1.11 0.97 -6.63; Ti 0.11 2.77 6.28; Si -1.12 -3.44 -5.85; Ni 6.52 -1.27 -2.29; Ni 0.80 -2.35 -6.63; Ni 2.67 0.98 -6.53; Ti 2.03 -2.72 6.27; Si 2.65 3.20 -5.80; N -4.34 2.73 5.01; Si 2.71 -3.42 -5.82; Ti 3.01 2.22 6.28; Ti -5.87 2.19 3.77; N 5.17 -1.65 5.01; Ti -3.70 -1.63 6.18; Ti 3.91 -0.55 6.28; Si 4.61 -0.14 -5.85; N 6.88 -1.21 2.67; Si -1.10 -1.24 -7.37; Ti -2.77 3.29 6.27; N -0.22 1.14 7.53; Si -6.81 2.19 -2.68; Ni -3.01 -2.33 -6.65; Si 0.79 2.06 -7.34; N 0.77 -1.63 7.48; N -2.08 -1.03 7.47; Ti -4.65 1.10 6.25; Si 2.69 -1.21 -7.33; Ni 0.75 4.26 -6.62; N -6.17 0.56 5.01; N 2.66 0.58 7.52; N -7.59 1.76 2.56; Si -3.02 2.07 -7.36; N -3.06 1.66 7.55; Ni -4.94 0.97 -6.63; N 1.69 3.31 7.48; Ni 4.59 -2.33 -6.60; N -1.16 -3.81 7.41; N -1.22 3.88 7.49; N 3.59 -2.20 7.53; Ti -0.43 -0.52 8.78; Si -4.95 -1.25 -7.34; N -4.93 -0.53 7.51; Ti 1.33 1.71 8.76; Si -1.10 0.96 -8.94; Ti 2.34 -1.14 8.77; Ti -1.46 2.30 8.83; Ti 6.77 -1.09 6.23; N 5.50 0.05 7.46; Ti 0.41 -3.39 8.63; Si 0.78 -2.37 -8.94; Si 2.68 0.95 -8.86; Ti -2.33 -2.67 8.62; Ti -3.32 -0.01 8.81; Si -3.01 -2.35 -8.95; Ti 0.33 4.50 8.65; N -5.88 2.17 7.50; Ti 4.30 1.16 8.75; Ni -1.08 -1.23 -9.69; Si 6.48 -1.24 -7.37; Ni 0.83 2.05 -9.64; Ti -7.48 1.67 6.26; Si 0.77 4.25 -8.94; N -1.70 0.58 9.87; Ni 2.67 -1.21 -9.63; N -0.72 -2.21 9.80; N 1.18 0.04 10.03; Ti -4.40 2.75 8.83; Si -4.93 0.93 -8.94; Si -6.84 2.05 -7.37; Ti 5.14 -1.53 8.77; Si 4.58 -2.34 -8.92; Ni -3.02 2.05 -9.70; N 0.13 2.93 9.97; N 1.88 -2.79 9.97; Si 0.79 -0.12 -10.53; N 2.93 2.12 10.02; N -3.56 -1.71 9.94; N 3.85 -0.43 10.02; Ti -6.28 0.49 8.77; N -2.80 3.41 9.87; Si -3.05 -0.20 -10.38; Ni -4.95 -1.30 -9.64; Si -1.07 3.14 -10.40; N -4.68 1.03 9.87; Si -1.12 -3.45 -10.41; Si 2.66 0.58 10.91; Si 2.66 -3.41 -10.39; Si 2.72 3.11 -10.53; Si 0.49 -2.56 11.11; Si 4.56 -0.17 -10.53; Si -1.30 0.55 11.55; Ni 6.46 -1.25 -9.70; Si 1.03 4.01 11.12; Si -3.06 -3.01 11.11; N 6.76 -0.94 9.80; Ni -6.83 2.00 -9.69; Ni 0.75 -0.45 12.09; Si -1.16 -1.28 -12.07; Si 0.86 2.05 -11.99; Si 2.62 -1.22 -11.99; N -7.60 1.59 9.81; Si -3.02 2.02 -12.02; Si -4.89 0.70 11.55; Ni -1.07 2.71 12.33; Ni 2.74 2.74 12.09; Ni -3.13 -0.56 12.35; Si 4.66 -2.84 11.55; Ni 4.51 -0.57 12.09; Ni -1.14 -3.83 12.31; Si 4.58 1.94 -12.00; Ni 2.69 -3.74 12.33; Si 6.52 -1.31 -12.08; Si -6.81 2.05 -12.07"}, "run_times": ["relaxations with the learned potential PET-MAD, which propose the guest's sites, 3 runs (96 to 192 atoms): 62 to 1,045 s each on 16 vCPUs (AMD EPYC, Intel Xeon).", "r²SCAN relaxation, 17 runs (96 to 192 atoms): 94 to 1,441 s each on 8 vCPUs (AMD EPYC, AMD EPYC 9755, Intel Xeon).", "r²SCAN single point, with a search for lower electronic states, in the DFT code, 2 runs (96 atoms): 442 to 1,001 s each on 8 vCPUs (AMD EPYC, Intel Xeon).", "PBEsol stresses of the perfect crystal, for its lattice, in the DFT code (3 atoms): 6 s on 16 vCPUs (AMD EPYC).", "PBEsol single point, with a search for lower electronic states, in the DFT code, 2 runs (96 atoms): 176 to 231 s each on 8 vCPUs (AMD EPYC).", "RPBE stresses of the perfect crystal, for its lattice, in the DFT code (3 atoms): 6 s on 16 vCPUs (AMD EPYC).", "RPBE single point, with a search for lower electronic states, in the DFT code, 2 runs (96 atoms): 277 to 848 s each on 8 vCPUs (AMD EPYC, Intel Xeon).", "r²SCAN single point, with a search for lower electronic states, in the DFT code, 4 runs (192 atoms): 48 to 83 s each on one H100.", "r²SCAN single point, with a search for lower electronic states, in the DFT code, 6 runs (192 atoms): 752 to 2,589 s each on 16 vCPUs (AMD EPYC, Intel Xeon).", "PBEsol single point, with a search for lower electronic states, in the DFT code (192 atoms): 2,024 s on 16 vCPUs (Intel Xeon).", "PBEsol single point, with a search for lower electronic states, in the DFT code, 4 runs (192 atoms): 30 to 41 s each on one H100.", "RPBE single point, with a search for lower electronic states, in the DFT code (192 atoms): 715 s on 16 vCPUs (Intel Xeon).", "RPBE single point, with a search for lower electronic states, in the DFT code, 4 runs (192 atoms): 27 to 49 s each on one H100.", "r²SCAN relaxation (192 atoms): 36 s on one H100.", "r²SCAN relaxation, 10 runs (192 atoms): 337 to 2,327 s each on 16 vCPUs (AMD EPYC, Intel Xeon, Intel Xeon 6975P-C)."]}